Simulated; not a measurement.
{"film": "Ni2Al3", "face": "Ni₂Al₃(10-11)", "precursor": "Ni(CH2CHCH2)Cp", "co_reactants": ["AlH3(N(CH3)3)"], "abbreviations": {"CpH": "cyclopentadiene, C5H6", "Cp": "cyclopentadienyl, C5H5"}, "about": "A calculated cycle of thermal atomic layer deposition (ALD), in growth on one face of the film itself, so it says nothing of nucleation on another material. Its values are calculated, and use a measurement only where they say so. The precursor and the process may never have been tried, and volatility wasn't calculated. * marks an adsorbed species, (g) a gas and (s) a solid. Formulas show which atoms are joined, and no multiple bonds.", "caveat": "In rev-vdW-DF2's tests of this slab with Cl, CO and an adatom, a finer k-mesh than the energies' moved an energy of adsorption by up to 0.01 eV (0.9%), a wider cell (where the site was the same) by 0.01 eV (0.9%), and more held layers by 0.04 eV (2.9%), where the percentages are of those energies' mean size.", "series": ["Thermal ALD on Ni₂Al₃(10-11) with AlH3(N(CH3)3), in which the metal's precursor changes", "Thermal ALD on Ni₂Al₃(10-11) from Ni(CH2CHCH2)Cp, in which the co-reactant changes", "Thermal ALD from Ni(CH2CHCH2)Cp and AlH3(N(CH3)3), in which the film or its face changes"], "conditions": "Ni(CH2CHCH2)Cp at 10 Pa for 2 s, then AlH3(N(CH3)3) at 100 Pa for 10 s, each followed by 5 s in vacuum.", "method": {"slab": "The slab was cut from the crystal at rev-vdW-DF2's lattice (a = 4.023, c = 4.895 Å), and is 8.5 Å thick, with its lowest 56% of atoms held and Al outermost. In rev-vdW-DF2 it had the lowest surface energy of 27 endings of 9 low-index faces that aren't polar, each in its smallest cell, at chemical potentials midway between those of the film's equilibria with its two neighbouring solids.", "dft": "Plane-wave PAW DFT in our DFT code. Each adsorbed fragment and each step was calculated alone on a slab about 11 to 14 Å wide. Learned potentials proposed poses and paths, and rev-vdW-DF2 gave the structures and the adsorbates' harmonic vibrations. r²SCAN+rVV10, optB88-vdW and RPBE are single points on those. optB88-vdW is close kin to rev-vdW-DF2, so their agreement shows little. RPBE has no dispersion, and can leave a molecule unbound on those structures, which acts as a false barrier to its landing, so its kinetics means little for bulky precursors.", "network": "The steps were listed by rule: the loss of each ligand, the scissions of small fragments, chosen transfers of H and of ligands, and the ways to volatile products. A step outside that list may be faster. A metal complex or silane that any of our cycles doses is taken only in the pose in which it lands, even where a step makes it on the face. Some have a form that is lower by 0.2 to about 2 eV, so such a step can be far too slow. A larger ligand breaks down only by the one or two routes that a rough search with the learned potential PET-MAD found easiest, and takes H in one order. That choice matters: for one Ru precursor, adding other cycles' carbon fragments cut the growth 7 to 600 times, and the precursor's own deposition thousands of times. The co-reactant by itself runs on all this cycle's steps, which depend on the precursor's ligands, so its own deposit, and whether growth counts as self-limited, can differ greatly between cycles on one face.", "rates": "Harmonic transition-state theory, on the adsorbates' own modes less a saddle's lowest, with those under 50 cm⁻¹ raised to that, and ideal gases with their full entropy. There's no tunnelling, and equivalent paths count once. Diffusion and a molecule's landing in its adsorbed state are assumed to have no barrier. An atom joins or leaves a solid, with no barrier, as a bare adatom. On a flat face a lone one usually lies well above the solid, so the last ligand may leave more easily at a real step or island. A metal atom can also do so with one of the face's O, as at a kink, and in a further run with one halogen. Either can give etching, which may or may not be real. Where DFT's layers of a compound film's own elements, or of Al or Zn, gather into islands, atoms also pass straight between those and the solids, which can speed etching as well as growth, though a step's values are a lone adatom's. Other atoms first have to leave theirs.", "simulation": "Our own mean-field rate equations, with 15 sites a nm² and nothing fitted to measurements, ran from the clean face for up to 100 cycles. Residues can go on building up for thousands, so even a growth that isn't marked as still changing may later fall, or stop. By-products never return, one with a metal, Si or B but no C or H leaves no faster than its vapour pressure in that functional allows (where it isn't also a reactant, and the calculated solids and 100 Pa of O2 can make it up; RPBE's is often many powers of ten above the others', and can give false etching), and the face keeps its structure. In a cycle, residues stay on top and block the face, and a solid that their chemical potentials favour is only noted. The precursor was also run by itself, on the steps that all its cycles on this face share, and once more with its metal's carbides, nitrides, oxides and phosphides free to grow and one atomic layer of the film within reach. Any carbon of its own can also become graphite, with no barrier, in a third such run, and in no other. In those three its own O, and its N except on a nitride, are crowded as its other fragments are. No other solid has a surface of its own, so the model can miss the growth of an oxide that ends a real window. The cycles ended sooner only where they repeated exactly, or were very slow to integrate. Any others are marked as still changing if their deposit varied by over 5% plus 0.005 atoms a nm² in the last 30, unless they swing. A swing's mean can depend on the time steps. The metal and each calculated compound of the film's two elements can grow, with no barrier to nucleation or to mixing, though a bare metal atom reaches a compound only through its pure solid, and one atomic layer of the earlier film can react in each cycle, or in the whole of a reactant's run by itself. Many windows rest on that depth. Bare foreign adatoms that are under 1e-20 a site name no solid, unless the face also holds islands of them, or bare carbon chains.", "crowding": "A fragment's binding weakens as in DFT's layers of it, or of one with the same two or more atoms other than H, and steeply beyond the densest, which a small cell can make too sharp for a large ligand. Any other, and NH3, is raised by the layer's spreading pressure times its van der Waals footprint, and if it's volatile by at most its binding. Any attraction in DFT's layers is left out, unless single atoms gather into islands. A gas with a calculated vapour pressure counts as volatile above 1e-4 Pa, a sharp switch that can itself start or stop the growth. Only this cycle's own layers lend their curves, so another cycle on this face may crowd the same fragment differently. A molecule that may lie on top of the layer takes almost no room, so one that evaporates slowly can pile up past a layer. A metal complex's saddle is raised as its reactants are, and any other by the mean of its two sides. There are no hydrogen bonds between unlike species, so NH3 and H2O are hindered too much. In 5678 of our rev-vdW-DF2 calculations of a fragment or a saddle in a layer of another, made after this rule was chosen, the mean rise was 0.52 eV, and 0.80 eV by this rule, whose mean error was 0.50 eV (77% of the rises' mean size). 40% of those layers were of O, CO, Cl or F, and 75% on pure metals. A full layer can jam, since a step's products need their whole size in it, which can give a false lack of growth. Growth can be very sensitive to those sizes: making one residue 7% smaller cut one cycle's a hundredfold, and giving fragments that differ only in H their own sizes, in place of one, moved some onsets by over 200 K, in several functionals alike. The model also assumes that H crowds only H, that bare metal atoms crowd only each other, that a co-reactant's own O, N, halogen, Si, B, Al or Zn species crowd only each other (but for O beside a halide or oxide precursor), and that all the rest crowd each other. In DFT's layers those groups do crowd each other. The assumption stands in for a real layer's defects and for reactions on top of it, so the groups' amounts can add up to more than a real face holds. One further run has a single group. Where a layer was calculated in two cells, and its lone fragment binds more strongly in the wider one than in the narrower, that gain is left out, as is any smaller repulsion. Once off its Al, the alane's amine is crowded with the precursor's residues, on its own layer's curve, but is raised by at most its binding."}, "checks_against_measurements": ["This model missed our pass mark against published processes (70% of each outcome right, and temperatures within 50 K, better than guessing their median and 75% in order). So did an earlier version, whose cases guided its changes. It ran at its own doses, on flat faces, and is fitted to no case, but wasn't built blind to any. Growth counted, self-limited or not, at any temperature that the paper tried, unless one foreign solid stayed favoured. The figures are rev-vdW-DF2's. Its new cases are too few for a pass. Of 6 processes that grew the metal, it grew it in 3, but all of those are just old cases with one more dose. In 6 that grew an oxide or a nitride, it grew no metal, but nothing else either. For 7 precursors, its temperatures of decomposition were a mean 219 K from the published ones (42% of the absolute temperature; +162 K with its sign), or 120 K (23%; +40 K) if their carbon can become graphite, against 85 K for guessing their median. Many of the published ones are only upper bounds, and one is disputed. On the old cases, which are no test of the changes, it grew the metal in 19 of the 24 that did (RPBE in 4, and rev-vdW-DF2 in 2 if every adsorbate crowds every other), and wrongly in 3 of the 11 that didn't. It was off by 78 K (16%; +58 K) in 18 lowest reported temperatures of growth, against 47 K for guessing, and by 267 K (50%; +255 K) in 8 of decomposition, or 126 K (24%; +37 K) with graphite, against 86 K. Temperatures outside 50 to 650 °C count as those ends, and without graphite 9 of the 15 precursors didn't decompose below 650 °C. Most of the processes that grew the metal burn the ligands of Ru, Rh or Ir, and none confirms the model's growth from a chloride, or of a silicide or an aluminide.", "The model also missed our pass mark on published processes for Co, Cu, Ni, Pt, W and four nitrides, with no silicide or aluminide among them. They were listed beforehand, but the model was then changed after runs on closely related cycles, and a few weren't calculated. In rev-vdW-DF2 it grew the metal in 13 of 15 that did (7 if every adsorbate crowds every other, and 4 in RPBE), though two of those were only a Cu precursor's own decomposition. The count stayed at 13 until more of nitrogen's steps were added, which made it 14, but that came after these results had been seen, so the gain is no test. It grew the metal in just 2 of 12 more that had been set aside as poorer tests. It grew a conducting nitride in 2 of 10 that did, and only from 450 °C. Of 28 that gave an oxide, another nitride or nothing, it wrongly grew the conductor in 11 (4 with that crowding), and nothing in 14. With O₂ or O₃ as the only co-reactant, all 12 processes of Co, Cu, Ni and W really gave oxides, but it gave the metal in 7. It was off by a mean 122 K (23% of the absolute temperature; +89 K with its sign) in 11 lowest reported temperatures of growth, most of all on the nitrides, against 79 K for guessing their median. In 11 temperatures of decomposition, many only bounds and none on Cu or Ni, it was off by 264 K (51%; +264 K), or 135 K (26%; +84 K) with graphite, against 66 K. Those figures count as 650 °C the 2 that didn't grow below that, and the 7 that didn't decompose (1 with graphite).", "Against the tabulated enthalpies of 26 whole reactions of 12 precursors (halides, carbonyls and RuO₄), for each molecule of precursor, the mean absolute error was 1.57 eV (47% of the mean size) in rev-vdW-DF2, 1.59 (47%) in r²SCAN+rVV10, 1.94 (57%) in optB88-vdW and 1.76 (52%) in RPBE. Every one was too far uphill in every method, so the methods' spread doesn't show this error. VASP repeated three of them in all but RPBE, and was a further 0.05 to 0.36 eV uphill (2% to 13% of the error). In rev-vdW-DF2, 93 differences between them of over 0.3 eV (5.1 on average) were 15% off, and 95% had the right sign. So rev-vdW-DF2 missed our pass mark (0.5 eV and 15%). For 3 that burn two precursors' ligands, the mean absolute error was 5.53 eV (8.9% of the mean size) in rev-vdW-DF2, 4.46 (7.1%) in r²SCAN+rVV10, 5.67 (9.1%) in optB88-vdW and 4.88 (7.8%) in RPBE. So rev-vdW-DF2 missed our pass mark (the same).", "Against 15 barriers of small molecules on Ru, Rh, Ir and NiAl, derived from measurements (three are those of functionals that match molecular beams, one of them RPBE), the mean absolute error was 0.41 eV (46% of the mean size) in rev-vdW-DF2, 0.50 (55%) in r²SCAN+rVV10, 0.35 (39%) in optB88-vdW and 0.16 (18%) in RPBE. On average rev-vdW-DF2 put the 7 from the gas 0.56 eV (77%) too low, the 5 splittings on the surface 0.29 eV (31%) too low and the 3 recombinations 0.28 eV (22%) too high. In rev-vdW-DF2, 29 differences between them of over 0.2 eV (0.87 on average) were 58% off, and 86% had the right sign. So rev-vdW-DF2 missed our pass mark (0.2 eV and 25%, with differences under 50% off and 85% right in sign). RPBE met it. Trends between faces are barely tested. No measured case had a halogen, a precursor or a large ligand, or was on Mo or a silicide.", "Against 9 binding energies of H, O and small molecules on Ru, Rh and Ir, derived from measurements, the mean absolute error was 0.33 eV (29% of the mean size) in rev-vdW-DF2, 0.49 (43%) in r²SCAN+rVV10, 0.33 (29%) in optB88-vdW and 0.29 (25%) in RPBE. In rev-vdW-DF2, all of them were too strong. RPBE's error is mostly that of NH₃ and two alkanes, which it binds too weakly or not at all. In rev-vdW-DF2, 7 differences between them of over 0.2 eV (0.61 on average) were 25% off, and 100% had the right sign. So rev-vdW-DF2 missed our pass mark (0.2 eV and 25%, with differences under 50% off and 85% right in sign). Trends between faces are barely tested. No measured case had a halogen, a precursor or a large ligand, or was on Mo or a compound."], "this_network": {"fragments": 86, "steps": {"with a saddle": 125, "with no saddle on their lowest proposed path": 1, "with an estimated top": 4}, "layers": 17}, "how_steps_are_given": "Each functional's list is the reaction energy and the barrier (electronic, in eV), and log10 of the rate constant per second at 200, 300 and 400 °C. All are for the bare face, and count from reactants that lie apart, so crowding changes them. A rate is the constant times each reactant's coverage, and a landing's is for one site at its dose's pressure. The bonds and the prefactor are rev-vdW-DF2's, and the prefactor goes with the electronic barrier at 300 °C. The lists of fastest steps rank only scissions, chosen transfers and desorption, and not additions or most other reverse steps, which may be faster.", "cycle": {"simulation": "rev-vdW-DF2's at 350 °C", "outcome": "the cycles deposit an excess of the co-reactant's metal, off the film's composition, with solid Al4C3 favoured; the co-reactant by itself, from the clean face, goes on depositing its own metal", "its last cycle's balance for each Ni atom, to two figures, without traces but with side reactions, which an endless supply of gas can make huge": "Ni(CH2CHCH2)Cp(g) + 6.4e+07 AlH3(N(CH3)3)(g) → 0.064 Ni2Al3(s) + 0.016 Ni3Al4(s) + 0.82 NiAl3(s) + 6.4e+07 Al(s) + 0.95 AlH2(CH2CHCH2)(g) + AlCp(g) + 2.2 AlH3(g) + 6.4e+07 N(CH3)3(g) + 0.046 C2H2(g) + 9.7e+07 H2(g)", "route": "One closed route along that cycle's net flows, for one unit of NiAl3. Others run beside it, so its net reaction needn't be the balance.", "net": {"reaction": "Ni(CH2CHCH2)Cp(g) + 5 AlH3(N(CH3)3)(g) → NiAl3(s) + AlH2(CH2CHCH2)(g) + AlCp(g) + 5 N(CH3)3(g) + 13/2 H2(g)", "electronic energy, and free energy at 200, 300 and 400 °C with each gas at 1 bar, in eV": {"rev-vdW-DF2": [-0.56, -5.35, -6.28, -7.2], "r²SCAN+rVV10": [-0.12, -4.91, -5.83, -6.76], "optB88-vdW": [0.11, -4.69, -5.61, -6.54], "RPBE": [-1.67, -6.46, -7.39, -8.31]}, "agreement": "The functionals agree on the sign at 300 °C, where they differ by up to 1.78 eV, or 28% of its mean size.", "by_other_methods": {"about": "Enthalpy at 298 K, partly from measurement. The gases and the solid's free atoms are in each method, in Gaussians, with rev-vdW-DF2's vibrations. The atoms condense by their elements' measured enthalpies of sublimation (CRC Handbook, 2000), and a compound forms from its elements in rev-vdW-DF2. It has no spin–orbit coupling, whose lowering of a heavy atom would put deposition further downhill. No rate or simulation uses it. Against the tabulated enthalpies of 12 reductions of gaseous halides and oxides by H₂, the mean absolute error was 0.46 eV (20% of the mean size) in ωB97M-V, 0.55 (23%) in ωB97M(2) and 0.35 (15%) in CCSD(T). So ωB97M-V missed our pass mark (0.5 eV and 15%). On the 26 reactions by which the slabs' methods were checked, the mean absolute error was 0.72 eV (21% of the mean size) in ωB97M-V, 0.85 (25%) in ωB97M(2) and 0.32 (9.4%) in CCSD(T). On the 3 that burn ligands, the mean absolute error was 1.68 eV (2.7% of the mean size) in ωB97M-V, 1.68 (2.7%) in ωB97M(2) and 0.32 (2.1%) in CCSD(T) (on the 1 that gave a value). No scored case had Rh or Ir. The double hybrid ωB97M(2) can break down on Ni and Co complexes: it gives 4.0 eV for Ni(CO)4 → Ni + 4 CO, over twice CCSD(T)'s 1.9. No scored case had Co.", "enthalpy_at_25_°C_eV": {"CCSD(T)": 0.45, "ωB97M-V": -0.65, "ωB97M(2)": 1.42}}}, "doses": [{"dose": "Ni(CH2CHCH2)Cp", "sum": "Al(s) + Ni(CH2CHCH2)Cp(g) + 3 Al* → NiAl3(s) + Al(CH2CHCH2)* + cyclo[CCCHCHCH]* + H2(g)", "steps": [{"step": "Ni(CH2CHCH2)Cp(g) → Ni(CH2CHCH2)(Cp)*", "rev-vdW-DF2": [-1.16, 0.0, 3.8, 3.8, 3.7], "r²SCAN+rVV10": [-1.26, 0.0, 3.8, 3.8, 3.7], "optB88-vdW": [-1.27, 0.0, 3.8, 3.8, 3.7], "RPBE": [-0.37, 0.0, 3.1, 2.6, 2.2]}, {"step": "Ni(CH2CHCH2)(Cp)* → Ni(cyclo[CCHCHCHCH])(CH2CHCH2)* + H*", "note": "Its top isn't a converged saddle, but is held where a learned potential's was.", "rev-vdW-DF2": [-2.56, 0.03, 12.1, 12.1, 12.1], "r²SCAN+rVV10": [-2.62, 0.09, 11.5, 11.6, 11.7], "optB88-vdW": [-2.61, 0.02, 12.1, 12.2, 12.2], "RPBE": [-1.93, 0.24, 9.9, 10.3, 10.6], "log10_prefactor": 12.4}, {"step": "Ni(cyclo[CCHCHCHCH])(CH2CHCH2)* → Ni(CH2CHCH2)* + cyclo[CCHCHCHCH]*", "rev-vdW-DF2": [-0.26, 0.42, 8.8, 9.5, 10.1], "r²SCAN+rVV10": [-0.23, 0.52, 7.8, 8.7, 9.3], "optB88-vdW": [-0.3, 0.34, 9.7, 10.3, 10.7], "RPBE": [-0.46, 0.34, 9.7, 10.2, 10.6], "bonds_at_the_saddle": "Ni–C 3.25 Å", "log10_prefactor": 13.2}, {"step": "cyclo[CCHCHCHCH]* → cyclo[CCCHCHCH]* + H*", "rev-vdW-DF2": [-0.36, 1.36, 0.0, 2.3, 3.9], "r²SCAN+rVV10": [-0.53, 1.3, 0.6, 2.8, 4.3], "optB88-vdW": [-0.41, 1.38, -0.2, 2.1, 3.7], "RPBE": [-0.24, 1.52, -1.7, 0.9, 2.7], "bonds_at_the_saddle": "C–H 1.65 Å", "log10_prefactor": 14.2}, {"step": "Ni(CH2CHCH2)* → Ni* + CH2CHCH2*", "rev-vdW-DF2": [0.06, 0.85, 3.9, 5.4, 6.5], "r²SCAN+rVV10": [0.36, 1.11, 1.1, 3.1, 4.6], "optB88-vdW": [-0.05, 0.74, 5.0, 6.4, 7.3], "RPBE": [0.15, 0.87, 3.6, 5.2, 6.4], "bonds_at_the_saddle": "Ni–C 3.35 Å", "log10_prefactor": 12.9}, {"step": "Al(s) → Al*", "reaction_energy_eV": {"rev-vdW-DF2": -0.08, "r²SCAN+rVV10": 0.0, "optB88-vdW": -0.17, "RPBE": -0.1}}, {"step": "Al* + CH2CHCH2* → Al(CH2CHCH2)*", "rev-vdW-DF2": [0.68, -0.8, 1.6, 3.3], "r²SCAN+rVV10": [0.66, 1.48, -2.9, -0.1, 1.8], "optB88-vdW": [0.7, 1.3, -0.9, 1.5, 3.2], "RPBE": [0.65, 1.39, -1.9, 0.7, 2.5], "bonds_at_the_saddle": "Al–C 3.66 Å", "log10_prefactor": 12.9}, {"step": "2 H* → H2*", "rev-vdW-DF2": [0.8, 2.4, 4.2, 5.6], "r²SCAN+rVV10": [0.92, 1.19, 0.9, 3.0, 4.5], "optB88-vdW": [0.87, 1.13, 1.5, 3.5, 5.0], "RPBE": [0.73, 2.3, 4.2, 5.6], "bonds_at_the_saddle": "H–H 0.92 Å", "log10_prefactor": 13.4}, {"step": "H2* → H2(g)", "rev-vdW-DF2": [0.05, 0.05, 11.5, 11.4, 11.3], "r²SCAN+rVV10": [0.05, 0.05, 11.5, 11.4, 11.3], "optB88-vdW": [0.06, 0.06, 11.3, 11.3, 11.2], "RPBE": [-0.01, 0.0, 12.1, 11.9, 11.8], "log10_prefactor": 11.8}, {"step": "Ni* → Ni(s)", "reaction_energy_eV": {"rev-vdW-DF2": 0.06, "r²SCAN+rVV10": -0.2, "optB88-vdW": 0.13, "RPBE": 0.2}}, {"step": "1/3 Ni(s) + Al* → 1/3 NiAl3(s)", "times": "3", "reaction_energy_eV": {"rev-vdW-DF2": -0.47, "r²SCAN+rVV10": -0.54, "optB88-vdW": -0.41, "RPBE": -0.43}}]}, {"dose": "AlH3(N(CH3)3)", "sum": "5 AlH3(N(CH3)3)(g) + Al(CH2CHCH2)* + cyclo[CCCHCHCH]* → Al(s) + AlH2(CH2CHCH2)(g) + AlCp(g) + 3 Al* + 5 N(CH3)3(g) + 11/2 H2(g)", "steps": [{"step": "AlH3(N(CH3)3)(g) → AlH3(N(CH3)3)*", "times": "5", "rev-vdW-DF2": [-2.08, 0.0, 4.9, 4.9, 4.9], "r²SCAN+rVV10": [-2.41, 0.0, 4.9, 4.9, 4.9], "optB88-vdW": [-2.03, 0.0, 4.9, 4.9, 4.9], "RPBE": [-1.3, 0.0, 4.9, 4.9, 4.9]}, {"step": "AlH3(N(CH3)3)* → AlH2(N(CH3)3)* + H*", "times": "5", "rev-vdW-DF2": [0.09, 0.49, 9.1, 9.9, 10.5], "r²SCAN+rVV10": [0.17, 0.61, 7.9, 8.9, 9.7], "optB88-vdW": [0.06, 0.49, 9.1, 9.9, 10.5], "RPBE": [0.03, 0.41, 9.9, 10.6, 11.1], "bonds_at_the_saddle": "Al–H 2.98 Å", "log10_prefactor": 14.2}, {"step": "AlH2(N(CH3)3)* → AlH(N(CH3)3)* + H*", "times": "5", "rev-vdW-DF2": [-0.09, 0.36, 9.9, 10.5, 11.0], "r²SCAN+rVV10": [-0.05, 0.44, 9.1, 9.8, 10.4], "optB88-vdW": [-0.12, 0.37, 9.8, 10.5, 10.9], "RPBE": [-0.23, 0.32, 10.4, 10.9, 11.3], "bonds_at_the_saddle": "Al–H 2.82 Å", "log10_prefactor": 13.7}, {"step": "AlH(N(CH3)3)* → Al(N(CH3)3)* + H*", "times": "5", "rev-vdW-DF2": [-0.28, 0.29, 10.0, 10.5, 10.9], "r²SCAN+rVV10": [-0.28, 0.33, 9.6, 10.2, 10.6], "optB88-vdW": [-0.31, 0.26, 10.4, 10.8, 11.1], "RPBE": [-0.38, 0.35, 9.3, 9.9, 10.4], "bonds_at_the_saddle": "Al–H 3.05 Å", "log10_prefactor": 13.1}, {"step": "Al(N(CH3)3)* → Al* + N(CH3)3*", "times": "5", "rev-vdW-DF2": [-0.09, 0.68, 6.8, 7.9, 8.8], "r²SCAN+rVV10": [-0.04, 0.83, 5.1, 6.6, 7.7], "optB88-vdW": [-0.09, 0.65, 7.1, 8.3, 9.1], "RPBE": [0.21, 0.66, 7.0, 8.2, 9.0], "bonds_at_the_saddle": "Al–N 3.43 Å", "log10_prefactor": 13.9}, {"step": "cyclo[CCCHCHCH]* + H* → cyclo[CCHCHCHCH]*", "rev-vdW-DF2": [0.36, 1.72, -5.0, -1.8, 0.4], "r²SCAN+rVV10": [0.53, 1.83, -6.1, -2.8, -0.4], "optB88-vdW": [0.41, 1.79, -5.8, -2.5, -0.2], "RPBE": [0.24, 1.76, -5.4, -2.2, 0.1], "bonds_at_the_saddle": "C–H 1.65 Å", "log10_prefactor": 13.3}, {"step": "cyclo[CCHCHCHCH]* + H* → (Cp)*", "rev-vdW-DF2": [-0.04, 1.53, -3.4, -0.6, 1.3], "r²SCAN+rVV10": [0.0, 1.53, -3.4, -0.6, 1.3], "optB88-vdW": [0.01, 1.62, -4.4, -1.4, 0.6], "RPBE": [0.03, 1.73, -5.5, -2.4, -0.2], "bonds_at_the_saddle": "C–H 1.53 Å", "log10_prefactor": 12.8}, {"step": "Al* + (Cp)* → Al(Cp)*", "rev-vdW-DF2": [0.81, 2.4, 4.5, 5.9], "r²SCAN+rVV10": [0.78, 2.4, 4.4, 5.8], "optB88-vdW": [0.85, 1.06, 2.3, 4.3, 5.8], "RPBE": [0.25, 0.9, 4.0, 5.7, 7.0], "bonds_at_the_saddle": "Al–C 2.46 Å", "log10_prefactor": 13.7}, {"step": "Al(Cp)* → AlCp(g)", "rev-vdW-DF2": [1.69, 1.69, -1.4, 1.5, 3.6], "r²SCAN+rVV10": [1.94, 1.94, -4.0, -0.6, 1.7], "optB88-vdW": [1.69, 1.69, -1.4, 1.6, 3.6], "RPBE": [1.34, 1.34, 2.4, 4.6, 6.2], "log10_prefactor": 16.4}, {"step": "N(CH3)3* → N(CH3)3(g)", "times": "5", "rev-vdW-DF2": [1.11, 1.11, 6.1, 7.9, 9.2], "r²SCAN+rVV10": [1.2, 1.2, 5.1, 7.1, 8.5], "optB88-vdW": [1.15, 1.15, 5.6, 7.5, 8.8], "RPBE": [0.3, 0.3, 13.0, 13.1, 13.1], "log10_prefactor": 17.6}, {"step": "Al(CH2CHCH2)* + H* → AlH(CH2CHCH2)*", "rev-vdW-DF2": [-0.13, 0.23, 10.4, 10.8, 11.1], "r²SCAN+rVV10": [-0.22, 0.18, 11.0, 11.3, 11.5], "optB88-vdW": [-0.11, 0.27, 10.0, 10.5, 10.8], "RPBE": [-0.09, 0.24, 10.4, 10.8, 11.1], "bonds_at_the_saddle": "Al–H 3.01 Å", "log10_prefactor": 12.9}, {"step": "AlH(CH2CHCH2)* + H* → AlH2(CH2CHCH2)*", "rev-vdW-DF2": [0.23, 0.8, 4.9, 6.3, 7.3], "r²SCAN+rVV10": [0.19, 0.9, 3.8, 5.4, 6.6], "optB88-vdW": [0.28, 0.81, 4.7, 6.2, 7.2], "RPBE": [0.34, 0.9, 3.8, 5.4, 6.6], "bonds_at_the_saddle": "Al–H 3.27 Å", "log10_prefactor": 13.3}, {"step": "AlH2(CH2CHCH2)* → AlH2(CH2CHCH2)(g)", "rev-vdW-DF2": [2.66, 2.66, -8.7, -3.8, -0.4], "r²SCAN+rVV10": [2.92, 2.92, -11.4, -6.0, -2.3], "optB88-vdW": [2.65, 2.65, -8.5, -3.7, -0.3], "RPBE": [1.77, 1.77, 0.8, 4.0, 6.2], "log10_prefactor": 19.6}, {"step": "2 H* → H2*", "times": "11/2", "values": "as above"}, {"step": "H2* → H2(g)", "times": "11/2", "values": "as above"}, {"step": "Al* → Al(s)", "reaction_energy_eV": {"rev-vdW-DF2": 0.08, "r²SCAN+rVV10": 0.0, "optB88-vdW": 0.17, "RPBE": 0.1}}]}]}, "competing_reactions": {"fastest_steps_of_each_reactant_and_ligand": {"Ni(CH2CHCH2)(Cp)*": [{"step": "Ni(CH2CHCH2)(Cp)* → Ni(cyclo[CCHCHCHCH])(CH2CHCH2)* + H*", "values": "as above"}, {"step": "Ni(CH2CHCH2)(Cp)* → Ni(Cp)* + CH2CHCH2*", "rev-vdW-DF2": [-3.51, 0.29, 9.8, 10.3, 10.7], "r²SCAN+rVV10": [-3.61, 0.4, 8.7, 9.4, 9.9], "optB88-vdW": [-3.54, 0.31, 9.6, 10.2, 10.6], "RPBE": [-3.1, 0.65, 6.0, 7.2, 8.0], "bonds_at_the_saddle": "Ni–C 2.21 Å", "log10_prefactor": 12.9}, {"step": "Ni(CH2CHCH2)(Cp)* → Ni(CH2CHCH)(Cp)* + H*", "rev-vdW-DF2": [-2.32, 0.53, 8.1, 9.0, 9.6], "r²SCAN+rVV10": [-2.32, 0.6, 7.4, 8.4, 9.1], "optB88-vdW": [-2.44, 0.56, 7.8, 8.7, 9.4], "RPBE": [-1.79, 0.62, 7.2, 8.3, 9.0], "bonds_at_the_saddle": "C–H 1.65 Å", "log10_prefactor": 13.7}, {"step": "Ni(CH2CHCH2)(Cp)* → Ni(CH2CHCH2)Cp(g)", "rev-vdW-DF2": [1.16, 1.16, 5.3, 7.4, 8.8], "r²SCAN+rVV10": [1.26, 1.26, 4.2, 6.4, 8.0], "optB88-vdW": [1.27, 1.27, 4.2, 6.4, 8.0], "RPBE": [0.37, 0.37, 13.0, 13.1, 13.1], "log10_prefactor": 17.6}], "AlH3(N(CH3)3)*": [{"step": "AlH3(N(CH3)3)* → AlH2(N(CH3)3)* + H*", "values": "as above"}, {"step": "AlH3(N(CH3)3)* → AlH3* + N(CH3)3*", "rev-vdW-DF2": [0.0, 1.03, 3.4, 5.3, 6.5], "r²SCAN+rVV10": [0.12, 1.18, 1.8, 3.9, 5.4], "optB88-vdW": [-0.01, 1.02, 3.5, 5.3, 6.6], "RPBE": [0.14, 0.92, 4.6, 6.2, 7.3], "bonds_at_the_saddle": "Al–N 3.23 Å", "log10_prefactor": 14.3}, {"step": "AlH3(N(CH3)3)* → AlH3(N(CH3)3)(g)", "rev-vdW-DF2": [2.08, 2.08, -3.2, 0.5, 3.0], "r²SCAN+rVV10": [2.41, 2.41, -6.8, -2.5, 0.5], "optB88-vdW": [2.03, 2.03, -2.7, 0.9, 3.4], "RPBE": [1.3, 1.3, 5.1, 7.3, 8.8], "log10_prefactor": 18.7}], "CH2CHCH2*": [{"step": "CH2CHCH2* → CH2CHCH* + H*", "rev-vdW-DF2": [0.15, 1.32, 1.0, 3.2, 4.8], "r²SCAN+rVV10": [0.07, 1.4, 0.2, 2.6, 4.2], "optB88-vdW": [0.13, 1.33, 1.0, 3.2, 4.8], "RPBE": [0.14, 1.32, 1.0, 3.2, 4.8], "bonds_at_the_saddle": "C–H 1.60 Å", "log10_prefactor": 14.8}], "(Cp)*": [{"step": "(Cp)* → cyclo[CCHCHCHCH]* + H*", "rev-vdW-DF2": [0.04, 1.57, -2.0, 0.7, 2.6], "r²SCAN+rVV10": [0.0, 1.54, -1.6, 1.0, 2.9], "optB88-vdW": [-0.01, 1.61, -2.4, 0.3, 2.3], "RPBE": [-0.03, 1.7, -3.4, -0.5, 1.6], "bonds_at_the_saddle": "C–H 1.53 Å", "log10_prefactor": 14.5}, {"step": "(Cp)* → CHCHCHCHCH*", "rev-vdW-DF2": [0.2, 1.62, -3.2, -0.3, 1.7], "r²SCAN+rVV10": [0.08, 1.6, -3.1, -0.2, 1.8], "optB88-vdW": [0.13, 1.63, -3.4, -0.4, 1.7], "RPBE": [0.31, 1.69, -4.0, -1.0, 1.2], "bonds_at_the_saddle": "C–C 2.15 Å", "log10_prefactor": 13.9}], "N(CH3)3*": [{"step": "N(CH3)3* → N(CH3)3(g)", "values": "as above"}, {"step": "N(CH3)3* → CH3N(CH2)CH3* + H*", "rev-vdW-DF2": [-0.57, 1.21, 1.5, 3.4, 4.8], "r²SCAN+rVV10": [-0.63, 0.7, 2.7, 4.2], "optB88-vdW": [-0.64, 1.25, 1.1, 3.1, 4.5], "RPBE": [-0.49, 1.34, 0.1, 2.3, 3.8], "bonds_at_the_saddle": "C–H 1.51 Å", "log10_prefactor": 14.1}]}, "the_precursor_alone": {"about": "One dose and purge of the precursor on the clean face at 400 °C, in rev-vdW-DF2's simulation.", "gases_given_off_less_taken_up_per_nm2": {"H2(g)": 5.0, "Ni(CH2CHCH2)Cp(g)": -2.7, "CH3CHCH2(g)": 0.12, "AlCp(g)": 0.06}, "left_on_each_nm2": {"cyclo[CCCHCHCH]*": 2.6, "CHCHCH*": 0.87, "CHCHCHCH*": 0.64, "CHCHCC*": 0.12, "CH2CCH*": 0.11}, "one_of_its_routes": "Ni2Al3(s) + Ni(CH2CHCH2)Cp(g) → 3 NiAl(s) + cyclo[CCCHCHCH]* + CHCHCH* + 2 H2(g)", "steps": [{"step": "Ni(CH2CHCH2)Cp(g) → Ni(CH2CHCH2)(Cp)*", "values": "as above"}, {"step": "Ni(CH2CHCH2)(Cp)* → Ni(cyclo[CCHCHCHCH])(CH2CHCH2)* + H*", "values": "as above"}, {"step": "Ni(cyclo[CCHCHCHCH])(CH2CHCH2)* → Ni(CH2CHCH2)* + cyclo[CCHCHCHCH]*", "values": "as above"}, {"step": "cyclo[CCHCHCHCH]* → cyclo[CCCHCHCH]* + H*", "values": "as above"}, {"step": "Ni(CH2CHCH2)* → Ni* + CH2CHCH2*", "values": "as above"}, {"step": "CH2CHCH2* → CH2CHCH* + H*", "values": "as above"}, {"step": "CH2CHCH* → CHCHCH* + H*", "rev-vdW-DF2": [-0.25, 1.1, 4.8, 6.1], "r²SCAN+rVV10": [-0.31, 1.26, 1.3, 3.4, 4.9], "optB88-vdW": [-0.31, 1.07, 3.4, 5.1, 6.3], "RPBE": [-0.08, 1.21, 1.9, 5.3], "bonds_at_the_saddle": "C–H 1.71 Å", "log10_prefactor": 14.5}, {"step": "2 H* → H2*", "times": "2", "values": "as above"}, {"step": "H2* → H2(g)", "times": "2", "values": "as above"}, {"step": "Ni* → Ni(s)", "values": "as above"}, {"step": "Ni2Al3(s) → 2 NiAl(s) + Al*", "reaction_energy_eV": {"rev-vdW-DF2": 0.41, "r²SCAN+rVV10": 0.47}}, {"step": "1/3 Ni(s) + Al* → 1/3 NiAl3(s)", "times": "3", "values": "as above"}, {"step": "1/2 NiAl3(s) → 1/2 NiAl(s) + Al*", "times": "2", "reaction_energy_eV": {"rev-vdW-DF2": 0.09, "r²SCAN+rVV10": 0.14, "optB88-vdW": 0.04, "RPBE": 0.05}}]}, "by_thermodynamics": {"about": "Each reactant's most favourable overall reaction by itself or with the film, whatever its rate, among the calculated solids and this network's gases, by rev-vdW-DF2's free energy at 300 °C.", "Ni(CH2CHCH2)Cp": {"reaction": "Ni2Al3(s) + Ni(CH2CHCH2)Cp(g) → 3 NiAl(s) + 11/2 C(s) + 5/2 CH4(g)", "electronic energy, and free energy at 200, 300 and 400 °C with each gas at 1 bar, in eV": {"rev-vdW-DF2": [-5.21, -6.0, -6.15, -6.29], "r²SCAN+rVV10": [-5.39, -6.18, -6.33, -6.47], "optB88-vdW": [-5.21, -6.0, -6.15, -6.29], "RPBE": [-4.42, -5.21, -5.36, -5.5]}, "agreement": "The functionals agree on the sign at 300 °C, where they differ by up to 0.97 eV, or 16% of its mean size."}, "AlH3(N(CH3)3)": {"reaction": "AlH3(N(CH3)3)(g) → AlN(s) + 3 CH4(g)", "electronic energy, and free energy at 200, 300 and 400 °C with each gas at 1 bar, in eV": {"rev-vdW-DF2": [-4.87, -5.97, -6.21, -6.44], "r²SCAN+rVV10": [-5.29, -6.39, -6.63, -6.86], "optB88-vdW": [-4.94, -6.04, -6.27, -6.5], "RPBE": [-4.98, -6.09, -6.32, -6.55]}, "agreement": "The functionals agree on the sign at 300 °C, where they differ by up to 0.42 eV, or 7% of its mean size."}}, "decomposition_in_the_gas": {"method": "Single points in Gaussian bases in our DFT code, on PBE0-D3(BJ) structures, for the single steps that a search with the learned potential OrbMol-v2 found likeliest. Saddles have transition-state theory's rates, and bonds that break without one a ceiling, from rejoining at every collision. The rates are for 10 Pa of the vapour in 100 Pa of N2, and are forward ones alone, so less is lost where the products rejoin. Surfaces, chains and routes of several steps aren't counted, and can be far faster. Against 5 measured rates of silanes' and aluminium alkyls' eliminations at high pressure, the rates were off by a mean factor of 18.1 in ωB97M-V, 19.8 in PBE0-D3(BJ) and 86.0 in r²SCAN-D4. As free-energy barriers, in ωB97M-V, 8 differences between them of over 0.2 eV (0.68 on average) were 29% off, and 100% had the right sign. So ωB97M-V missed our pass mark (tenfold, with differences under 50% off and 85% right in sign). No transition metal's rate was checked, nor the slowing at low pressure. These rates aren't in the simulation.", "Ni(CH2CHCH2)Cp": {"fastest_at_400_°C": "Ni(CH2CHCH2)Cp → NiHCp + CH2CCH2", "doubts": ["Some of these results are doubtful; see the notes after them."], "log10 of a ceiling on the calculated channels' forward rate per second at 200, 300 and 400 °C": {"ωB97M-V": [-7.3, -2.6, 0.7], "PBE0-D3(BJ)": [-8.6, -3.6, -0.2], "r²SCAN-D4": [-12.4, -6.8, -2.9], "ωB97M(2)": [-23.1, -15.6, -10.4], "CCSD(T)": [-15.0, -8.9, -4.7]}, "notes_on_the_results": {"doubts": ["The fastest channel, Ni(CH2CHCH2)Cp → NiHCp + CH2CCH2, needs a change of spin, so its real rate may be lower by many powers of ten.", "ωB97M-V's energy of Ni(CH2CHCH2)Cp → NiHCp + CH2CCH2 is 70 kJ/mol below CCSD(T)'s 337 (both electronic), so the main value is unsure.", "The energy of Ni(CH2CHCH2)Cp → NiHCp + CH2CCH2 by ωB97M(2) lies 97 kJ/mol outside the other functionals' 267 to 313 (all electronic). Either side may be wrong."]}}, "AlH3(N(CH3)3)": {"fastest_at_400_°C": "AlH3(N(CH3)3) → AlH3 + N(CH3)3", "log10 of a ceiling on the calculated channels' forward rate per second at 200, 300 and 400 °C": {"ωB97M-V": [2.3, 4.2, 5.3], "PBE0-D3(BJ)": [2.3, 4.2, 5.3], "r²SCAN-D4": [2.0, 4.1, 5.2], "ωB97M(2)": [2.2, 4.2, 5.3], "CCSD(T)": [2.1, 4.1, 5.3]}}}}, "simulated_growth": {"about": "Simulated every 25 °C. Growth is the metal's atoms a nm² in the last cycle, and counts from 0.15. It's unlimited, as in chemical vapour deposition, if it's over 30 or if a dose of the precursor by itself still deposits over a quarter as much after 200 to 1,900 s of it, on the shared steps, which lack any traps or routes that this cycle's add. That deposit may then still be changing, by tenfold or more. What one reactant deposits otherwise is named at about that share, and etching is a net loss of the metal. Such rates assume an endless supply of gas. Self-limited growth needn't be saturated, since the cycle may clear the residues that stop a reactant by itself. A window is where growth is self-limited, the metal's share of the deposit is within 9 at.% of the film's, the precursor doesn't go on depositing with its residues, and no foreign solid is named. One is named only if it's favoured at the end of every dose (in unlimited growth, of the precursor's), among the elements and the incomplete set of compounds, nearly all binary, that were calculated. The face also has to hold over one atom a nm² of each of its foreign elements, even if only in whole ligands, so a solid may be favoured within a window too. Of several, the one that gains most for each of its atoms is named, though another may be more stable. All four functionals put every checked deposition from a halide, a carbonyl or RuO4 too far uphill, by about half of its enthalpy's mean size, so a lack of growth, or etching, may be false even where they agree.", "doubt": "Any metal from the precursor by itself grows at this compound face's rates, though it would soon cover the face, so such growth may be false. The precursor's carbon has no sink in the model's main runs, so any that stays shuts the face, and limits the growth by assumption. A lack of deposition by the precursor alone, or a window's upper end, is therefore no sign that it's stable. Only bare C atoms and chains become graphite, so any other fragments can jam the face, and delay that by over 100 K. No calculated solid limits how fast AlH3 can leave, so that volatility is assumed.", "rev-vdW-DF2": {"°C": [100, 150, 200, 250, 300, 400], "Ni in a cycle": [0, 0, 0], "Al in a cycle": [11000000, 11000000, 11000000], "Ni from the precursor alone, with no sink for its carbon": [0.017, 0, 0, 0, 0, 0, -0.011], "Ni from the precursor alone, if its residues can form solids, and its carbon graphite, with no barrier": [0.017, 0, 0, 0, 0, 0, -0.011], "atoms from AlH3(N(CH3)3) alone, in one dose after a long exposure of the clean face": [2700000, 830000]}, "r²SCAN+rVV10": {"°C": [100, 150, 200, 250, 300, 400], "Ni in a cycle": [0, 0, 0, 0, 0.012], "Al in a cycle": [34, 11000000], "Ni from the precursor alone, with no sink for its carbon": [0, 0, 0, 0, 0, 0], "Ni from the precursor alone, if its residues can form solids, and its carbon graphite, with no barrier": [0, 0, 0, 0, 0, 0], "atoms from AlH3(N(CH3)3) alone, in one dose after a long exposure of the clean face": [34, 3600000, 4800000], "at_50_°C_where_the_cycles_give_no_growth": {"most_limiting_step": "Ni(CH2CHCH2)* → Ni* + CH2CHCH2*, in the dose and purge of AlH3(N(CH3)3). Its barrier on the bare face is 1.11 eV. Made ten times faster both ways, it raises the growth a few cycles later from 1e-06 to 1e-05, the most of 1 tried that pile up no residue. Over the last 20 of 200 more cycles the mean growth is 5.8e-06 with that haste, and 9.6e-07 without. It makes a bare adatom, which real growth may not need."}}, "optB88-vdW": {"outcomes": {"50 °C": "the cycles deposit an excess of the co-reactant's metal; the co-reactant by itself, from the clean face, goes on depositing its own metal", "75 to 125 °C": "the cycles deposit an excess of the co-reactant's metal, with solid Al4C3 favoured; the co-reactant by itself, from the clean face, goes on depositing its own metal", "150 to 250 °C": "the cycles deposit an excess of the co-reactant's metal, with solid C favoured; the co-reactant by itself, from the clean face, goes on depositing its own metal", "275 to 375 °C": "the cycles deposit an excess of the co-reactant's metal, with solid Al4C3 favoured; the co-reactant by itself, from the clean face, goes on depositing its own metal", "400 to 475 °C": "the cycles deposit an excess of the co-reactant's metal, off the film's composition, with solid Al4C3 favoured; the co-reactant by itself, from the clean face, goes on depositing its own metal", "500 to 575 °C": "the cycles deposit an excess of the co-reactant's metal, off the film's composition, with solid AlN favoured; the co-reactant by itself, from the clean face, goes on depositing its own metal"}, "°C": [100, 150, 200, 250, 300, 400], "Ni in a cycle": [0, 0, 0, 0], "Al in a cycle": [11000000], "Ni from the precursor alone, with no sink for its carbon": [0, 0.013, 0, 0, 0, 0, 0], "Ni from the precursor alone, if its residues can form solids, and its carbon graphite, with no barrier": [0, 0.013, 0, 0, 0, 0, 0], "atoms from AlH3(N(CH3)3) alone, in one dose after a long exposure of the clean face": [1300000, 1200000]}, "RPBE": {"outcomes": {"50 to 575 °C": "the cycles deposit an excess of the co-reactant's metal; the co-reactant by itself, from the clean face, goes on depositing its own metal", "600 to 650 °C": "the cycles deposit an excess of the co-reactant's metal, with solid AlN favoured; the co-reactant by itself, from the clean face, goes on depositing its own metal"}, "°C": [100, 150, 200, 250, 300, 400], "Ni in a cycle": [0, 0, 0, 0.0059, 0.0094, 0.02], "Al in a cycle": [1100000, 4400000, 9200000, 10000000, 10000000], "Ni from the precursor alone, with no sink for its carbon": [0, 0, 0, 0.0058, 0, 0.0056, -0.0099], "Ni from the precursor alone, if its residues can form solids, and its carbon graphite, with no barrier": [0, 0, 0, 0.0058, 0, 0.012, 0], "atoms from AlH3(N(CH3)3) alone, in one dose after a long exposure of the clean face": [1100000, 4400000, 9200000, 10000000, 10000000], "still_changing_in_the_last_cycle": "600 to 650 °C"}}, "one_simulated_cycle": {"about": "Only the largest amounts are given.", "doses": [{"dose": "Ni(CH2CHCH2)Cp", "left_after_its_purge": {"cyclo[CCCHCHCH]*": 4.1}, "change_in_solids": {"Al(s)": -0.56, "NiAl3(s)": 0.14}}, {"dose": "AlH3(N(CH3)3)", "gases_given_off_less_taken_up": {"H2(g)": 17000000, "N(CH3)3(g)": 11000000, "AlH3(N(CH3)3)(g)": -11000000, "AlH3(g)": 0.38, "AlH2(CH2CHCH2)(g)": 0.16, "C2H2(g)": 0.007}, "left_after_its_purge": {"cyclo[CCCHCHCH]*": 4.0, "Al(CH2CHCH2)*": 0.09}, "change_in_solids": {"Al(s)": 11000000}}]}, "simulated_window_up_to_400_°C": {"rev-vdW-DF2": "none", "r²SCAN+rVV10": "none", "optB88-vdW": "none", "RPBE": "none", "agreement": "No functional has one.", "rev-vdW-DF2, if every adsorbate crowds every other": "none"}}